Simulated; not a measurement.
{"formula": "Pu(HPO3)2", "space_group": "P-3m1", "property": "magnetic ground state among collinear orders", "method": {"name": "r²SCAN+rVV10", "program": "dft", "known_error": "On compounds of Ce, Yb and the actinides in our tests, it told rightly whether a magnet has a net moment or is an antiferromagnet in 29 of 41, and gave moments to 30 of 43 that have no magnetic order."}, "notes": ["The moments are spins alone, and a site's is that within a sphere whose radius is about 0.4 of its atom's shortest bond.", "The values with spin–orbit coupling rest on a further run, with no atom moved and the spins started along c. All the others leave it out. A small change in an actinide's spin doesn't show that the coupling matters little.", "A partly filled 5f shell has several states in r²SCAN, and a calculation can end in one that is up to 0.1 eV per atom above the lowest, with another gap and another ranking of the magnetic orders.", "The moments on plutonium are the spins alone, without the orbital moment, which opposes the spin and is usually as large or larger. The real moments on plutonium, and their order, may be quite different, or they may vanish.", "r²SCAN puts the filled 5f levels of plutonium too high and the empty ones too low, so the real gap may be much wider than r²SCAN's, as it was by 1.5 to 2 eV in our tests of three dioxides.", "With spin–orbit coupling a gap in r²SCAN+rVV10 is usually too narrow, so it needn't be nearer the real one than the gap without."], "caution": "Some of these results are doubtful; see the notes after them.", "structure": {"cell": {"a": 5.716, "c": 5.206}, "sites": [["Pu", "1a", 0, 0, 0], ["H", "2d", "1/3", "2/3", 0.5894], ["P", "2d", "1/3", "2/3", 0.321], ["O", "6i", 0.1859, 0.8141, 0.2368]], "relaxed_in": "r²SCAN+rVV10", "starting_structure": "a calculated one, made by putting other elements into a structure from the Materials Project or the Crystallography Open Database and relaxing it with the learned potential PET-OMat"}, "values": {"magnetic_order": "antiferromagnetic", "kind_of_order_is_decided_in_this_method": false, "net_moment_μB_per_formula_unit": 0.0, "site_moments_μB": {"Pu": [3.54, -3.54]}, "with_spin_orbit": {"sizes_of_spin_moments_μB": {"Pu": 3.38}}, "without_it_on_the_same_k_points": {"sizes_of_spin_moments_μB": {"Pu": 3.54}}, "list_of_orders_from_another_structure_or_filling": [{"order": "the ground state's order (spins opposed in all of the Pu–Pu pairs at 5.05 Å and 2/3 at 5.78 Å)", "energy_meV_per_magnetic_atom": -2.2}, {"order": "spins opposed in none of the Pu–Pu pairs at 5.05 Å and 2/3 at 5.78 Å", "energy_meV_per_magnetic_atom": -2.0}, {"order": "spins opposed in all of the Pu–Pu pairs at 5.05 Å and none at 5.78 Å", "energy_meV_per_magnetic_atom": 0.0}, {"order": "parallel spins", "energy_meV_per_magnetic_atom": 0}]}, "ground_state": {"method": "r²SCAN+rVV10", "program": "dft", "energy_above_hull_meV_per_atom": 88}, "notes_on_the_results": {"notes": ["By their coarse meshes of k-points, the list's energies can be several meV off.", "The runs in the list of orders had another structure, spin state or filling of the orbitals than the ground state, so their energies don't measure the coupling of its spins.", "The crystal's relaxation moved far from the starting structure.", "The magnetic order is undecided, since the lowest states are too close to rank with confidence. One of them has a net moment of 4.0 μB per formula unit, and the values are for another. Spins are opposed in all of the Pu–Pu pairs at 5.21 Å and in 2/3 at 5.72 Å. The spins form alternating (011) layers, 3.6 Å apart.", "This is the lowest state found from eight collinear starts. The list's distances and energies, per Pu, are from rougher runs with fewer k-points, on the structure to which parallel spins first relaxed. With the two compared states relaxed and with the full k-points, this state lies 0.2 meV per Pu below parallel spins. The gap depends on the order: in r²SCAN+rVV10 and on the same k-points, another state, with a net moment of 4.0 μB per formula unit, has a gap that is 0.30 eV narrower.", "Parallel spins gain 45 meV per Pu by a distortion that changes the crystal's symmetry, to which an opposed order led, and the comparison allows for that. Much of that gain may come from another filling of the f orbitals, and not from the atoms' moves.", "In its magnetic order, a distortion strains the crystal by up to 1.6% and shifts atoms by up to 0.08 Å, which is averaged out in the structure that is given."]}}